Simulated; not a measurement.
{"material": "amorphous SiO₂/largely crystalline HfO₂ with an oxide layer of 50% Ca and 50% Ta", "family": "dipole layers between amorphous silica and largely crystalline hafnia", "design": {"dopant": "Ta", "codopant": "Ca", "share": 50}, "added_cations_1e14_per_cm2": {"Ca": 3.63, "Ta": 3.63}, "method": "Learned potentials made this structure. NEP89 quenched the two films, and PET-MAD relaxed them, and then, with every mass set to 25 u, melted the middle of the stack at 5000 K, held it at 3200 K for 4.5 ps, cooled it to 1400 K in 9 ps and then to 100 K, and relaxed it. r²SCAN at 500 eV (PAW, Γ point, dipole correction) then relaxed it for up to 12 steps, towards 0.12 eV/Å. Atoms tagged 0 stayed where the potentials put them, and those tagged 2 moved as one body. The undoped stacks' and crystalline oxides' values were calculated beforehand in the DFT code, with the same PAW files. A threshold shift is the vacuum step of a blank, which is the same stack with a layer of HfO₂, less this stack's.", "check_against_measurements": "This method missed its check: for six elements, differences between mean shifts were 0.32 V off, where 0.25 was allowed and predicting no change gives 0.44. That supports a large change's direction, and not its size. The other quantities are unchecked. No measured shift was compared for Ca.", "limits": "There is no silicon channel, gate metal or fixed charge, and the layer was put at the interface by hand. The potentials have no explicit long-range electrostatics. PET-MAD's energies favour large dipoles more than r²SCAN's do, so it probably exaggerates differences between layers. The slab's free faces can set its gap. The melt's height is fixed by an assumed volume for each oxide, which the added thickness mostly repeats.", "note": "This is one small glass. Its step scatters from glass to glass by 0.6 to 1.2 V, depending on the layer, so only the mean of many is a prediction. A state's shares are as the DFT code divides it among the atoms, and another division would give other shares.", "zero_of_the_shifts": "The blank only adds HfO₂ to HfO₂, which should shift nothing, yet its vacuum step lies 0.26 ± 0.05 V from that of the stack with no layer, for an unknown cause. So the zero of these shifts is unsure by about that much, and those from the blank were mostly more negative than the measured ones.", "threshold_shift_of_all_cells_V": {"mean": -0.554, "standard_error": 0.076, "cells": 128, "mean_from_the_stack_with_no_layer": -0.289}, "r2SCAN": {"vacuum_step_hafnia_less_silica_eV": -1.637, "slab_gap_eV": 3.534, "highest_filled_state_shares": {"O": 0.95, "Si": 0.04, "Hf": 0.0, "Ta": 0.0, "Ca": 0.01}, "lowest_empty_state_shares": {"O": 0.33, "Si": 0.02, "Hf": 0.04, "Ta": 0.61, "Ca": 0.01}, "threshold_shift_V": 0.092, "largest_force_left_eV_per_angstrom": 0.091, "dopants": {"Ca": {"effective_coordination_number": 4.73, "oxygen_bond_angstrom": 2.316, "share_of_its_oxygens_on_Si": 0.55, "share_of_its_oxygens_on_Hf": 0.45}, "Ta": {"effective_coordination_number": 5.58, "oxygen_bond_angstrom": 1.974, "share_of_its_oxygens_on_Si": 0.33, "share_of_its_oxygens_on_Hf": 0.57}}, "Si_O_Si_bridges": 40, "oxygens_on_one_Si": 16, "O_O_bonds": 0}, "structure_from_the_learned_potentials": {"cell_angstrom": [10.5, 10.5, 29.0], "elements": "O Si Si Si O O O Si O O O O O O O Si O O Si Si O O Si O O Si O O Si O Si O Si O Si O O O Si O O O O O Si Si O O O Si O O O O Si O O Si O O O O O Si O Si O Si Si Si O O O O O Hf O Hf O O Hf Hf Hf Hf Hf O O O Hf O O O O Hf O Hf O O O O O O O O O O O O O Hf O Hf Hf O Hf Hf O O O O Hf Hf O O O Hf O O Hf O Hf Hf Hf O O O Hf O O O O Hf O O Ta O O Ca Ta O O O O O O O O Ca Ta O O O Ta Ca O Ca", "tags": "1110101001101010110001001000111010000111111011110110101010000101001110101111211111112121212222212212122212221221222111112111222111222211221221211111111111111111111111", "positions_angstrom": [[5.587, 0.399, 13.086], [6.09, 8.334, 10.168], [0.579, 8.192, 12.175], [6.634, 8.382, 7.364], [7.6, 4.272, 15.074], [3.826, 2.789, 8.679], [6.632, 9.208, 11.451], [9.465, 2.589, 8.131], [0.504, 2.255, 7.668], [5.603, 8.223, 13.793], [10.388, 7.476, 10.896], [0.215, 10.23, 7.625], [1.541, 5.16, 12.556], [9.564, 5.928, 5.944], [4.476, 8.202, 10.27], [0.152, 10.073, 5.99], [0.135, 3.236, 11.457], [7.051, 4.319, 11.274], [8.408, 1.641, 5.695], [4.251, 2.934, 7.139], [5.741, 6.997, 7.366], [2.88, 10.217, 10.13], [5.97, 5.375, 7.286], [7.142, 5.053, 6.223], [6.604, 6.816, 10.348], [5.689, 0.572, 5.957], [8.088, 7.968, 6.82], [10.138, 7.206, 8.254], [10.093, 1.915, 10.718], [6.884, 2.621, 18.213], [6.23, 5.223, 10.286], [8.391, 1.663, 7.329], [4.026, 3.398, 10.19], [6.766, 9.087, 8.806], [2.854, 0.858, 6.002], [1.548, 0.157, 5.33], [4.211, 0.313, 5.287], [0.782, 1.118, 9.895], [0.602, 6.918, 9.538], [5.583, 5.503, 14.07], [4.596, 4.907, 10.385], [5.439, 0.201, 15.729], [2.502, 3.422, 10.798], [4.683, 4.481, 6.84], [6.377, 9.45, 13.019], [2.906, 8.668, 10.349], [6.785, 5.58, 18.108], [9.0, 2.409, 9.643], [3.076, 2.492, 6.077], [5.983, 4.219, 15.005], [2.018, 7.704, 9.347], [6.43, 4.784, 8.722], [0.881, 5.336, 9.897], [9.149, 4.119, 7.735], [4.886, 6.905, 14.559], [2.651, 0.53, 7.613], [2.172, 8.401, 11.852], [9.586, 7.378, 6.721], [9.504, 0.503, 5.296], [8.792, 3.213, 5.296], [6.974, 1.133, 5.106], [4.747, 2.27, 11.063], [6.045, 9.573, 6.451], [5.043, 1.123, 14.474], [5.433, 1.809, 6.993], [8.686, 4.574, 6.241], [7.745, 9.811, 13.863], [9.007, 3.442, 15.074], [1.253, 4.392, 11.181], [1.196, 0.878, 8.246], [9.188, 2.754, 16.522], [10.424, 8.464, 5.824], [8.565, 10.426, 19.632], [4.874, 5.146, 19.45], [1.619, 2.554, 20.294], [10.258, 3.964, 19.844], [10.322, 1.26, 22.079], [1.574, 6.534, 18.449], [5.166, 7.937, 20.29], [10.272, 7.831, 18.271], [3.268, 3.833, 19.755], [8.511, 6.55, 18.585], [10.283, 9.294, 19.752], [6.815, 9.232, 19.814], [6.822, 5.039, 23.467], [3.032, 10.358, 18.165], [5.073, 8.991, 23.832], [5.052, 2.763, 20.251], [5.073, 7.623, 22.361], [5.554, 2.692, 14.506], [3.318, 3.789, 21.882], [6.822, 6.507, 22.073], [10.325, 3.788, 21.884], [10.321, 5.038, 23.47], [3.32, 1.26, 22.076], [7.015, 9.072, 16.249], [5.069, 3.742, 23.832], [1.574, 8.988, 23.833], [8.483, 5.151, 20.007], [10.321, 6.508, 22.077], [3.531, 7.454, 18.259], [1.574, 3.741, 23.844], [1.571, 0.931, 23.894], [8.572, 0.934, 23.893], [10.226, 9.512, 12.463], [8.568, 6.186, 23.891], [6.829, 3.787, 21.884], [5.073, 0.932, 23.886], [0.037, 2.406, 18.515], [5.072, 2.373, 22.36], [6.829, 9.036, 21.878], [0.103, 8.684, 16.379], [1.571, 7.623, 22.359], [1.571, 6.184, 23.891], [8.572, 7.625, 22.359], [1.383, 5.995, 14.365], [1.095, 6.808, 16.324], [10.368, 4.409, 14.874], [5.236, 10.322, 19.472], [1.582, 5.098, 19.901], [10.322, 10.285, 23.464], [3.523, 9.031, 19.681], [1.447, 10.465, 20.149], [8.561, 2.655, 20.151], [3.324, 6.508, 22.077], [6.824, 10.288, 23.463], [10.324, 9.037, 21.877], [7.048, 8.198, 18.082], [8.599, 1.584, 18.167], [8.585, 7.84, 20.21], [1.571, 2.376, 22.368], [8.574, 2.377, 22.366], [3.321, 10.284, 23.463], [8.577, 3.742, 23.843], [9.082, 1.114, 11.682], [0.213, 10.283, 17.907], [3.321, 5.037, 23.468], [6.825, 1.259, 22.074], [5.374, 7.248, 16.125], [5.074, 6.185, 23.894], [8.575, 8.991, 23.834], [6.729, 3.948, 19.697], [3.321, 9.036, 21.876], [1.917, 9.318, 15.506], [9.446, 0.403, 13.502], [8.843, 2.193, 14.017], [3.066, 2.477, 18.293], [0.856, 3.726, 16.812], [4.786, 5.94, 17.674], [2.97, 5.092, 17.706], [1.581, 1.631, 16.455], [10.224, 5.279, 18.186], [3.42, 1.133, 14.225], [8.727, 8.137, 15.986], [10.175, 10.414, 15.208], [0.401, 7.452, 13.625], [1.631, 7.885, 20.069], [6.925, 2.218, 11.436], [1.666, 1.124, 18.651], [7.675, 0.159, 17.1], [5.127, 4.506, 16.376], [3.295, 6.665, 14.448], [1.709, 0.559, 14.98], [4.998, 1.312, 17.856], [0.886, 1.13, 13.343], [2.805, 1.166, 11.698]]}, "structure_after_r2SCAN": {"cell_angstrom": [10.5, 10.5, 29.0], "elements": "O Si Si Si O O O Si O O O O O O O Si O O Si Si O O Si O O Si O O Si O Si O Si O Si O O O Si O O O O O Si Si O O O Si O O O O Si O O Si O O O O O Si O Si O Si Si Si O O O O O Hf O Hf O O Hf Hf Hf Hf Hf O O O Hf O O O O Hf O Hf O O O O O O O O O O O O O Hf O Hf Hf O Hf Hf O O O O Hf Hf O O O Hf O O Hf O Hf Hf Hf O O O Hf O O O O Hf O O Ta O O Ca Ta O O O O O O O O Ca Ta O O O Ta Ca O Ca", "tags": "1110101001101010110001001000111010000111111011110110101010000101001110101111211111112121212222212212122212221221222111112111222111222211221221211111111111111111111111", "positions_angstrom": [[5.984, 0.37, 13.016], [6.203, 8.277, 10.164], [0.775, 8.091, 12.153], [6.634, 8.382, 7.364], [8.031, 4.208, 15.007], [3.826, 2.789, 8.679], [6.851, 9.131, 11.407], [9.465, 2.589, 8.131], [0.504, 2.255, 7.668], [5.91, 8.177, 13.747], [10.535, 7.363, 10.91], [0.215, 10.23, 7.625], [1.689, 5.207, 12.421], [9.564, 5.928, 5.944], [4.596, 8.131, 10.268], [0.152, 10.073, 5.99], [0.212, 3.254, 11.415], [7.173, 4.262, 11.234], [8.408, 1.641, 5.695], [4.251, 2.934, 7.139], [5.741, 6.997, 7.366], [2.963, 10.118, 10.088], [5.97, 5.375, 7.286], [7.142, 5.053, 6.223], [6.73, 6.768, 10.348], [5.689, 0.572, 5.957], [8.088, 7.968, 6.82], [10.138, 7.206, 8.254], [10.192, 1.908, 10.71], [7.376, 2.506, 18.138], [6.319, 5.186, 10.297], [8.391, 1.663, 7.329], [4.118, 3.381, 10.182], [6.766, 9.087, 8.806], [2.854, 0.858, 6.002], [1.548, 0.157, 5.33], [4.211, 0.313, 5.287], [0.876, 1.111, 9.889], [0.674, 6.869, 9.484], [6.009, 5.447, 13.98], [4.685, 4.881, 10.447], [5.857, 0.177, 15.644], [2.601, 3.374, 10.802], [4.683, 4.481, 6.84], [6.706, 9.386, 12.979], [3.022, 8.571, 10.3], [7.264, 5.451, 18.037], [9.056, 2.36, 9.654], [3.076, 2.492, 6.077], [6.416, 4.158, 14.9], [2.101, 7.642, 9.289], [6.43, 4.784, 8.722], [0.973, 5.273, 9.782], [9.149, 4.119, 7.735], [5.259, 6.816, 14.484], [2.651, 0.53, 7.613], [2.359, 8.256, 11.809], [9.586, 7.378, 6.721], [9.504, 0.503, 5.296], [8.792, 3.213, 5.296], [6.974, 1.133, 5.106], [4.875, 2.233, 10.999], [6.045, 9.573, 6.451], [5.423, 1.087, 14.394], [5.433, 1.809, 6.993], [8.686, 4.574, 6.241], [8.082, 9.693, 13.838], [9.435, 3.38, 15.039], [1.354, 4.374, 11.096], [1.196, 0.878, 8.246], [9.637, 2.698, 16.486], [10.424, 8.464, 5.824], [9.066, 10.29, 19.541], [5.355, 5.003, 19.381], [2.147, 2.389, 20.196], [10.743, 3.84, 19.753], [10.834, 1.11, 21.981], [2.057, 6.402, 18.365], [5.674, 7.793, 20.188], [10.749, 7.708, 18.17], [3.764, 3.685, 19.655], [8.998, 6.421, 18.49], [10.781, 9.157, 19.657], [7.316, 9.099, 19.718], [7.334, 4.889, 23.37], [3.538, 10.223, 18.086], [5.585, 8.841, 23.734], [5.55, 2.615, 20.148], [5.585, 7.473, 22.264], [5.952, 2.652, 14.371], [3.829, 3.639, 21.784], [7.334, 6.357, 21.975], [10.837, 3.638, 21.787], [10.833, 4.888, 23.373], [3.832, 1.11, 21.979], [7.456, 8.967, 16.166], [5.581, 3.592, 23.735], [2.086, 8.838, 23.736], [8.978, 5.014, 19.91], [10.833, 6.358, 21.98], [4.013, 7.332, 18.184], [2.086, 3.591, 23.747], [2.083, 0.78, 23.796], [9.084, 0.784, 23.795], [10.482, 9.46, 12.369], [9.08, 6.036, 23.794], [7.341, 3.636, 21.787], [5.585, 0.782, 23.788], [0.532, 2.276, 18.441], [5.584, 2.223, 22.263], [7.341, 8.886, 21.781], [0.544, 8.55, 16.269], [2.083, 7.472, 22.261], [2.082, 6.034, 23.794], [9.084, 7.475, 22.262], [1.726, 5.944, 14.265], [1.539, 6.687, 16.235], [10.797, 4.328, 14.823], [5.732, 10.186, 19.407], [2.075, 4.951, 19.81], [10.834, 10.135, 23.367], [4.028, 8.899, 19.594], [1.947, 10.324, 20.066], [9.06, 2.516, 20.06], [3.835, 6.358, 21.979], [7.336, 10.138, 23.366], [10.836, 8.887, 21.78], [7.519, 8.063, 17.988], [9.08, 1.465, 18.097], [9.084, 7.7, 20.114], [2.083, 2.225, 22.27], [9.086, 2.227, 22.268], [3.833, 10.134, 23.366], [9.089, 3.592, 23.745], [9.253, 1.064, 11.7], [0.702, 10.154, 17.822], [3.833, 4.887, 23.371], [7.337, 1.109, 21.976], [5.776, 7.137, 16.045], [5.585, 6.035, 23.797], [9.087, 8.841, 23.737], [7.21, 3.83, 19.61], [3.833, 8.886, 21.779], [2.347, 9.22, 15.397], [9.777, 0.334, 13.472], [9.253, 2.121, 14.016], [3.555, 2.348, 18.175], [1.335, 3.604, 16.726], [5.266, 5.824, 17.603], [3.457, 4.972, 17.628], [2.02, 1.494, 16.379], [10.721, 5.159, 18.106], [3.8, 1.07, 14.134], [9.156, 8.034, 15.904], [10.576, 10.3, 15.14], [0.673, 7.435, 13.66], [2.115, 7.744, 19.975], [7.052, 2.156, 11.377], [2.161, 0.982, 18.564], [8.111, 0.044, 17.041], [5.594, 4.414, 16.291], [3.678, 6.535, 14.34], [2.099, 0.454, 14.886], [5.497, 1.193, 17.796], [1.212, 1.047, 13.27], [2.963, 1.106, 11.598]]}, "run_times": ["melt and quench of 2 cells with the learned potential PET-MAD, 64 runs (166 atoms): 2,098 to 5,606 s each on 4 vCPUs (AMD EPYC, Intel Xeon).", "r²SCAN relaxation, 128 runs (166 atoms): 123 to 838 s each on 16 vCPUs (AMD EPYC, Intel Xeon).", "HSE06 single point, 4 runs (166 atoms): 647 to 908 s each on 16 vCPUs (AMD EPYC, Intel Xeon)."]}